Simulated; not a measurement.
{"series": "The ions of WF₄₋ₙ(OH)ₙ, in the gas", "what_changes": "the number of F ligands that OH replaces, n", "about": "These values are gathered from the members' own records, and the series may have further members that aren't given here. A pair of members is compared in the methods that have both. The methods disagree on it if two put it in opposite orders, each by more than any stated margin, and it's otherwise too close to tell if one is within that margin. Signs are counted likewise. A percentage is null where the mean size is within the margin. Agreement between methods doesn't show that they're right.", "quantities": [{"quantity": "the vertical ionisation energy, in eV", "methods_and_checks": ["Single points in PySCF, in a triple-zeta basis with diffuse functions (quadruple zeta for CCSD(T)), on ωB97X-D3(BJ) structures, with a shared spin–orbit shift and, unless the value is vertical, zero-point energy. A member may never have been made. The check that follows covers only the members that are marked as within it. On 24 measured vertical ionisation energies of transition metals' compounds (d⁰ and d¹⁰ halides and oxides, metallocenes and two carbonyls), ωB97M-V is off by a mean of 0.22 eV (2.3%), which passes the limit of 5% that was set beforehand, as do its trends."], "members": [{"member": "WF4", "ωB97M-V": 10.1, "PBE0-D3(BJ)": 9.85, "r²SCAN-D4": 9.6, "B2GP-PLYP-D3(BJ)": 9.9, "CCSD(T)": 10.0}, {"member": "WF3(OH)", "ωB97M-V": 9.25, "PBE0-D3(BJ)": 9.01, "r²SCAN-D4": 8.78, "B2GP-PLYP-D3(BJ)": 9.06, "CCSD(T)": 9.16}, {"member": "W(OH)4", "ωB97M-V": 7.4, "PBE0-D3(BJ)": 7.16, "r²SCAN-D4": 6.97, "B2GP-PLYP-D3(BJ)": 7.21, "CCSD(T)": 7.33}], "agreement": {"margin": 0.05, "all methods": {"on_each_member's_sign": {"agree": 3, "disagree": 0}, "on_each_pair's_order": {"agree": 3, "disagree": 0}}, "PBE0-D3(BJ) against ωB97M-V": {"on_each_member's_sign": {"agree": 3, "disagree": 0}, "on_each_pair's_order": {"agree": 3, "disagree": 0}, "mean_difference": -0.243, "mean_absolute_difference_as_percent_of_the_mean_size": 2.7, "mean_absolute_difference_in_changes_between_members_as_percent_of_their_mean_size": 0.4}, "r²SCAN-D4 against ωB97M-V": {"on_each_member's_sign": {"agree": 3, "disagree": 0}, "on_each_pair's_order": {"agree": 3, "disagree": 0}, "mean_difference": -0.467, "mean_absolute_difference_as_percent_of_the_mean_size": 5.2, "mean_absolute_difference_in_changes_between_members_as_percent_of_their_mean_size": 2.6}, "B2GP-PLYP-D3(BJ) against ωB97M-V": {"on_each_member's_sign": {"agree": 3, "disagree": 0}, "on_each_pair's_order": {"agree": 3, "disagree": 0}, "mean_difference": -0.193, "mean_absolute_difference_as_percent_of_the_mean_size": 2.2, "mean_absolute_difference_in_changes_between_members_as_percent_of_their_mean_size": 0.4}, "CCSD(T) against ωB97M-V": {"on_each_member's_sign": {"agree": 3, "disagree": 0}, "on_each_pair's_order": {"agree": 3, "disagree": 0}, "mean_difference": -0.0867, "mean_absolute_difference_as_percent_of_the_mean_size": 1.0, "mean_absolute_difference_in_changes_between_members_as_percent_of_their_mean_size": 1.1}}}, {"quantity": "the adiabatic ionisation energy, in eV", "methods_and_checks": ["Single points in PySCF, in a triple-zeta basis with diffuse functions (quadruple zeta for CCSD(T)), on ωB97X-D3(BJ) structures, with a shared spin–orbit shift and, unless the value is vertical, zero-point energy. A member may never have been made. Each ion has the lowest form that any start reached. Other isomers weren't searched for, and may lie lower. The check that follows covers only the members that are marked as within it. On 23 measured adiabatic ionisation energies of transition metals' compounds (small oxides, carbonyls, Cp compounds and three monofluorides), ωB97M-V is off by a mean of 0.22 eV (2.9%), which passes the limit of 5% that was set beforehand, as do its trends."], "members": [{"member": "WF4", "ωB97M-V": 9.06, "PBE0-D3(BJ)": 8.81, "r²SCAN-D4": 8.69, "B2GP-PLYP-D3(BJ)": 8.96, "CCSD(T)": 9.1}, {"member": "WF3(OH)", "ωB97M-V": 8.36, "PBE0-D3(BJ)": 8.11, "r²SCAN-D4": 8.01, "B2GP-PLYP-D3(BJ)": 8.26, "CCSD(T)": 8.4}, {"member": "W(OH)4", "ωB97M-V": 6.66, "PBE0-D3(BJ)": 6.46, "r²SCAN-D4": 6.4, "B2GP-PLYP-D3(BJ)": 6.57, "CCSD(T)": 6.74}], "agreement": {"margin": 0.05, "all methods": {"on_each_member's_sign": {"agree": 3, "disagree": 0}, "on_each_pair's_order": {"agree": 3, "disagree": 0}}, "PBE0-D3(BJ) against ωB97M-V": {"on_each_member's_sign": {"agree": 3, "disagree": 0}, "on_each_pair's_order": {"agree": 3, "disagree": 0}, "mean_difference": -0.233, "mean_absolute_difference_as_percent_of_the_mean_size": 2.9, "mean_absolute_difference_in_changes_between_members_as_percent_of_their_mean_size": 2.1}, "r²SCAN-D4 against ωB97M-V": {"on_each_member's_sign": {"agree": 3, "disagree": 0}, "on_each_pair's_order": {"agree": 3, "disagree": 0}, "mean_difference": -0.327, "mean_absolute_difference_as_percent_of_the_mean_size": 4.1, "mean_absolute_difference_in_changes_between_members_as_percent_of_their_mean_size": 4.6}, "B2GP-PLYP-D3(BJ) against ωB97M-V": {"on_each_member's_sign": {"agree": 3, "disagree": 0}, "on_each_pair's_order": {"agree": 3, "disagree": 0}, "mean_difference": -0.0967, "mean_absolute_difference_as_percent_of_the_mean_size": 1.2, "mean_absolute_difference_in_changes_between_members_as_percent_of_their_mean_size": 0.4}, "CCSD(T) against ωB97M-V": {"on_each_member's_sign": {"agree": 3, "disagree": 0}, "on_each_pair's_order": {"agree": 3, "disagree": 0}, "mean_difference": 0.0533, "mean_absolute_difference_as_percent_of_the_mean_size": 0.7, "mean_absolute_difference_in_changes_between_members_as_percent_of_their_mean_size": 1.7}}}, {"quantity": "the adiabatic electron affinity, in eV", "methods_and_checks": ["Single points in PySCF, in a triple-zeta basis with diffuse functions (quadruple zeta for CCSD(T)), on ωB97X-D3(BJ) structures, with a shared spin–orbit shift and, unless the value is vertical, zero-point energy. A member may never have been made. Each ion has the lowest form that any start reached. Other isomers weren't searched for, and may lie lower. The check that follows covers only the members that are marked as within it. On 36 measured adiabatic electron affinities of transition metals' compounds (mostly oxides and carbonyls, with only two halides), ωB97M-V is off by a mean of 0.20 eV (9.8%), which passes the limit of 12% that was set beforehand, as do its trends."], "members": [{"member": "WF4", "ωB97M-V": 2.03, "PBE0-D3(BJ)": 1.99, "r²SCAN-D4": 1.92, "B2GP-PLYP-D3(BJ)": 1.99, "CCSD(T)": 2.05}, {"member": "WF3(OH)", "ωB97M-V": 1.55, "PBE0-D3(BJ)": 1.47, "r²SCAN-D4": 1.38, "B2GP-PLYP-D3(BJ)": 1.5, "CCSD(T)": 1.59}, {"member": "W(OH)4", "ωB97M-V": 0.81, "PBE0-D3(BJ)": 0.64, "r²SCAN-D4": 0.54, "B2GP-PLYP-D3(BJ)": 0.71, "CCSD(T)": 0.89}], "agreement": {"margin": 0.05, "all methods": {"on_each_member's_sign": {"agree": 3, "disagree": 0}, "on_each_pair's_order": {"agree": 3, "disagree": 0}}, "PBE0-D3(BJ) against ωB97M-V": {"on_each_member's_sign": {"agree": 3, "disagree": 0}, "on_each_pair's_order": {"agree": 3, "disagree": 0}, "mean_difference": -0.0967, "mean_absolute_difference_as_percent_of_the_mean_size": 6.6, "mean_absolute_difference_in_changes_between_members_as_percent_of_their_mean_size": 10.7}, "r²SCAN-D4 against ωB97M-V": {"on_each_member's_sign": {"agree": 3, "disagree": 0}, "on_each_pair's_order": {"agree": 3, "disagree": 0}, "mean_difference": -0.183, "mean_absolute_difference_as_percent_of_the_mean_size": 12.5, "mean_absolute_difference_in_changes_between_members_as_percent_of_their_mean_size": 13.1}, "B2GP-PLYP-D3(BJ) against ωB97M-V": {"on_each_member's_sign": {"agree": 3, "disagree": 0}, "on_each_pair's_order": {"agree": 3, "disagree": 0}, "mean_difference": -0.0633, "mean_absolute_difference_as_percent_of_the_mean_size": 4.3, "mean_absolute_difference_in_changes_between_members_as_percent_of_their_mean_size": 4.9}, "CCSD(T) against ωB97M-V": {"on_each_member's_sign": {"agree": 3, "disagree": 0}, "on_each_pair's_order": {"agree": 3, "disagree": 0}, "mean_difference": 0.0467, "mean_absolute_difference_as_percent_of_the_mean_size": 3.2, "mean_absolute_difference_in_changes_between_members_as_percent_of_their_mean_size": 4.9}}}, {"quantity": "the peak of the total cross section for ionisation by electrons, in Å²", "methods_and_checks": ["The binary-encounter-Bethe (BEB) model, on PySCF's Hartree–Fock orbitals with its threshold moved to DFT's ionisation energy, or on G₀W₀'s levels from ωB97X-D3(BJ). Both have core potentials beyond Ne. On 1 measured peak cross section of a transition metal's compound, BEB on Hartree–Fock's levels is off by 0.30 Å² (2.0%), but that is too few to judge."], "members": [{"member": "WF4", "BEB on Hartree–Fock's levels": 7.43, "BEB on G₀W₀'s levels": 9.02}, {"member": "WF3(OH)", "BEB on Hartree–Fock's levels": 8.45, "BEB on G₀W₀'s levels": 10.2}, {"member": "W(OH)4", "BEB on Hartree–Fock's levels": 12.0, "BEB on G₀W₀'s levels": 14.3}], "agreement": {"BEB on G₀W₀'s levels against BEB on Hartree–Fock's levels": {"on_each_member's_sign": {"agree": 3, "disagree": 0}, "on_each_pair's_order": {"agree": 3, "disagree": 0}, "mean_difference": 1.88, "mean_absolute_difference_as_percent_of_the_mean_size": 20.2, "mean_absolute_difference_in_changes_between_members_as_percent_of_their_mean_size": 15.5}}}, {"quantity": "the mean static electronic polarisability, in Å³", "methods_and_checks": ["ωB97M-V without its VV10 term, in PySCF, with all electrons in x2c-TZVPPall and diffuse functions. The polarisability is the electronic part alone, from the dipole in small static fields. The check that follows covers only the members that are marked as within it. On 16 measured polarisabilities (of hydrides, halides, three metallocenes and OsO4), ωB97M-V is off by a mean of 0.31 Å³ (3.6%), which passes the limit of 6% that was set beforehand, as do its trends."], "members": [{"member": "WF4", "ωB97M-V": 6.34}, {"member": "WF3(OH)", "ωB97M-V": 7.14}, {"member": "W(OH)4", "ωB97M-V": 9.68}]}]}